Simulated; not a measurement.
{"formula": "Y2CoIn8", "space_group": "P4/mmm", "property": "phonon-limited electrical resistivity", "method": {"name": "An attempt at harmonic phonons and their coupling to each spin's electrons by linear response in PBEsol, without spin–orbit coupling", "program": "dft", "known_error": "It leaves out magnons and disorder of the spins, and in our tests it gave 0.24 to 0.79 times the measured resistivities of seven magnets that are ordered at 300 K, and Fe's current a polarisation of 21%, against 77% measured in a film (arXiv:2412.20531)."}, "notes": ["It's in PBEsol since the DFT code's linear response in r²SCAN doesn't take magnets."], "caution": "The crystal's structure or ground state is in some doubt; see the notes after the results.", "structure": {"cell": {"a": 4.566, "c": 12.095}, "sites": [["Y", "2g", 0, 0, 0.3067], ["Co", "1a", 0, 0, 0], ["In", "2e", 0, 0.5, 0.5], ["In", "2h", 0.5, 0.5, 0.3061], ["In", "4i", 0, 0.5, 0.1184]], "relaxed_in": "r²SCAN", "starting_structure": "a calculated one from the Materials Project"}, "values": {"resistivity_300K_microohm_cm": null}, "ground_state": {"method": "r²SCAN", "program": "dft", "energy_above_hull_meV_per_atom": 0, "magnetic_order": "antiferromagnetic", "kind_of_order_is_decided_in_this_method": false}, "notes_on_the_results": {"notes": ["No value is given. PBEsol loses its moments, so the response would be of another state than the ground state's. Either state may be the real one.", "The remaining notes are on the crystal's structure and ground state.", "The magnetic order is undecided, since the lowest states are too close to rank with confidence. Only some starts reach its moments, and DFT often gives such a metal moments that the real one lacks, so this one's may not be real."]}, "run_times": {"this_property": ["PBEsol single point (22 atoms, 18 k-points, spin-polarised): 26 s on 4 vCPUs (AMD EPYC).", "PBEsol single point, 2 runs (22 atoms, 216 k-points): 15 s and 26 s (spin-polarised) on 16 vCPUs (AMD EPYC).", "PBEsol relaxation (22 atoms, 72 k-points, 5 steps): 21 s on 16 vCPUs (AMD EPYC).", "Together these used 18 vCPU-minutes."]}}